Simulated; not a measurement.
{"formula": "FeCrO4F", "space_group": "C2/c", "property": "magnetic ground state among collinear orders", "method": {"name": "r²SCAN+U (U = 2.5 eV on Fe and 1 eV on Cr)", "program": "dft", "known_error": "On oxides and halides with a U in our tests, it told rightly whether a magnet has a net moment or is an antiferromagnet in 158 of 184, missed measured ordered moments by 0.3 μB on average, and gave an order to 10 of 11 that really have none. Its competing phases and elements may have used any of our builds. Put on one zero, their energies agreed within 0.13 meV per atom in nine of ten, but about one magnetic run in fifty ended in another state."}, "notes": ["The moments are spins alone, and a site's is that within a sphere whose radius is about 0.4 of its atom's shortest bond.", "A label such as O2 counts that element's sites, in the structure's order.", "In our tests on oxides, the gap in r²SCAN with a U missed measured ones by 0.5 eV on average, and was about as often too wide as too narrow."], "caution": "Some of these results are doubtful; see the notes after them.", "values": {"magnetic_order": "antiferromagnetic", "kind_of_order_is_decided_in_this_method": true, "net_moment_μB_per_formula_unit": 0.0, "site_moments_μB": {"Fe": [3.99, -3.99], "O2": [0.05, -0.05], "O1": [0.04, -0.04]}, "list_of_orders": [{"order": "the ground state's order (spins opposed in all of the Fe–Fe pairs at 3.76 Å, none at 5.32 Å and all at 5.34 Å)", "energy_meV_per_magnetic_atom": -77}, {"order": "spins opposed in all of the Fe–Fe pairs at 3.76 Å, all at 5.32 Å and none at 5.34 Å", "energy_meV_per_magnetic_atom": -76}, {"order": "spins opposed in all of the Fe–Fe pairs at 3.76 Å, half at 5.32 Å and half at 5.34 Å", "energy_meV_per_magnetic_atom": -75}, {"order": "spins opposed in half of the Fe–Fe pairs at 3.76 Å, half at 5.32 Å and all at 5.34 Å", "energy_meV_per_magnetic_atom": -43}, {"order": "parallel spins", "energy_meV_per_magnetic_atom": 0}]}, "structure": {"cell": {"a": 7.65, "b": 7.434, "c": 7.507, "beta": 119.99}, "sites": [["Fe", "4a", 0, 0, 0], ["Cr", "4e", 0, 0.3853, 0.25], ["O", "8f", 0.0124, 0.2562, 0.4327], ["O", "8f", 0.2019, 0.4875, 0.8434], ["F", "4e", 0, 0.9299, 0.25]], "relaxed_in": "r²SCAN+U (U = 2.5 eV on Fe and 1 eV on Cr)", "starting_structure": "a calculated one from the Open Quantum Materials Database"}, "ground_state": {"method": "r²SCAN+U", "program": "dft", "energy_above_hull_meV_per_atom": 0}, "notes_on_the_results": {"notes": ["By their coarse meshes of k-points, the list's energies can be several meV off.", "The crystal's relaxation began in space group P-1 with 14 atoms in the primitive cell, and ended within 0.03 Å of the higher symmetry of space group C2/c.", "Spins are opposed in all of the Fe–Fe pairs at 3.75 Å and in none at 5.31 Å. The spins form alternating (1 0 −1) layers, 3.3 Å apart. The pairs that F bridges at over 140° are Fe–F–Fe at 3.75 Å (149°), all opposed.", "This is the lowest state found from nine collinear starts. The list's distances and energies, per Fe, are from rougher runs with fewer k-points, on the structure relaxed from parallel spins. With the two compared states relaxed and with the full k-points, this state lies 79 meV per Fe below parallel spins. The list leaves out further states, from −39 up."]}}